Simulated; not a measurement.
{"formula": "Cs2LiNp3S8", "space_group": "P1", "property": "effective masses", "method": {"name": "r²SCAN+rVV10 without spin–orbit coupling or phonons, as the bare bands' conductivity masses, averaged over each edge's carriers at 300 K", "program": "The DFT code and BoltzTraP2 26.3.1"}, "notes": ["A carrier's mass is the harmonic mean over directions.", "The distance to the next band is the least at one k-point, among the states within 0.1 eV of the edge.", "A density-of-states mass is that of one band with both spins which would hold as many carriers.", "The moments are held in their order, which a real crystal may have lost at 300 K. Another order, even of nearly the same energy, can halve or double a heavy mass.", "Values are capped at 50 mₑ. A heavier mass is only rough, and the interpolation's noise can make it far too light.", "In reality an actinide's 5f bands are much changed by spin–orbit coupling and by correlation, which are left out, so the figures for any edge that is made of them are only a rough guide.", "Coordinates of k are in the reciprocal axes of the conventional cell.", "The remaining notes are on the crystal's structure and ground state.", "A partly filled 5f shell has several states in r²SCAN, and a calculation can end in one that is up to 0.1 eV per atom above the lowest, with another gap and another ranking of the magnetic orders. An order of the 5f electrons can distort a crystal far more here than it really does: in our tests it strained a cubic one by 3.5%.", "The ground state's moments on neptunium are the spins alone, without the orbital moments that spin–orbit coupling brings. The real moments on neptunium, and their order, may be quite different, or they may vanish.", "r²SCAN puts the filled 5f levels of neptunium too high and the empty ones too low, so the real gap may be much wider than r²SCAN's.", "r²SCAN+rVV10 can choose the wrong magnetic order, or give one to a crystal that really has none."], "caution": "Some of these results are doubtful; see the notes after them.", "structure": {"cell": {"a": 7.929, "b": 7.943, "c": 8.476, "alpha": 89.88, "beta": 76.59, "gamma": 60.14}, "sites": [["Cs", "1a", 0, 0, 0], ["Cs", "1a", 0.3147, 0.3442, 0.0047], ["Li", "1a", 0.1508, 0.4243, 0.5098], ["Np", "1a", 0.1635, 0.9187, 0.4909], ["Np", "1a", 0.6594, 0.4224, 0.4969], ["Np", "1a", 0.6595, 0.9181, 0.4971], ["S", "1a", 0.0369, 0.2271, 0.3259], ["S", "1a", 0.0451, 0.7311, 0.3273], ["S", "1a", 0.2739, 0.1076, 0.6649], ["S", "1a", 0.2817, 0.6169, 0.6663], ["S", "1a", 0.5555, 0.7206, 0.3167], ["S", "1a", 0.5658, 0.2249, 0.3267], ["S", "1a", 0.7498, 0.6164, 0.6683], ["S", "1a", 0.7679, 0.1177, 0.6742]], "relaxed_in": "r²SCAN+rVV10", "starting_structure": "a calculated one from the Alexandria database"}, "values": {"electron_mass_mₑ": 3.1, "electron_masses_by_direction_mₑ": {"at 7° from a": 1.2, "at 12° from the normal to the ac plane": 7.4, "normal to the ab plane": "over 50"}, "electron_density_of_states_mass_mₑ": 4.5, "effective_density_of_conduction_states_at_300_K_per_cm3": 2.4e+20, "conduction_bottom_at": "near k = (0.58, 0.35, 0.3)", "distance_to_the_next_conduction_band_of_its_spin_eV": 0.16, "distance_to_the_conduction_bottom_of_the_other_spin_eV": 1.07, "hole_mass_mₑ": 4.7, "hole_masses_by_direction_mₑ": {"at 16° from the normal to the bc plane": 2.8, "at 8° from b": 3.8, "at 2° from the normal to the ab plane": "over 50"}, "hole_density_of_states_mass_mₑ": 3.7, "effective_density_of_valence_states_at_300_K_per_cm3": 1.8e+20, "valence_top_at": "zone-boundary point k = (0, 0.5, 0)", "distance_to_the_next_valence_band_of_its_spin_eV": 0.02, "distance_to_the_valence_top_of_the_other_spin_eV": 0.73}, "ground_state": {"method": "r²SCAN+rVV10", "program": "dft", "energy_above_hull_meV_per_atom": 75, "magnetic_order": "ferromagnetic", "kind_of_order_is_decided_in_this_method": false}, "notes_on_the_results": {"notes": ["Electrons, whose edge lies at a point near k = (0.58, 0.35, 0.3): 1.23 mₑ at 7° from a, 7.44 at 12° from the normal to the ac plane and 150 normal to the ab plane, with a harmonic mean of 3.14. Their density-of-states mass, that of one band with both spins which would hold as many carriers as all their valleys do, is 4.54 mₑ. At the edge's own wavevector, the next band of its spin lies 0.36 eV higher. Among the states within 0.1 eV of the edge, that vertical distance falls to about 0.16 eV. The other spin's edge lies about 1.07 eV higher.", "Holes, whose edge lies at the zone-boundary point k = (0, 0.5, 0): 2.77 mₑ at 16° from the normal to the bc plane, 3.83 at 8° from b and 65 at 2° from the normal to the ab plane, with a harmonic mean of 4.71. Their density-of-states mass, that of one band with both spins which would hold as many carriers as all their valleys do, is 3.68 mₑ. At the edge's own wavevector, the next band of its spin lies 0.05 eV lower. Among the states within 0.1 eV of the edge, that vertical distance falls to about 0.02 eV. The other spin's edge lies about 0.73 eV lower.", "HSE06 puts the conduction bottom at zone-boundary point k = (0.5, 0.5, 0.5), so the electrons' masses may differ from these.", "HSE06 puts the valence top at zone-boundary point k = (0, 0.5, −0.5), so the holes' masses may differ from these.", "The gap of these bands, 0.56 eV, is well under HSE06's, 1.38, so their edges may be other states than the real ones, or have other shapes.", "The remaining notes are on the crystal's structure and ground state.", "The crystal's relaxation began in space group R3m with 14 atoms in the primitive cell, and didn't keep that symmetry."], "on_the_method": {"known_error": "We have no test on magnets or on bands as narrow as its electrons' and holes', whose masses depend strongly on the functional, and whose real carriers often hop as small polarons."}}, "run_times": {"this_property": ["r²SCAN+rVV10 single point with band energies, 6 runs (14 atoms, 100 k-points, spin-polarised): from 6.6 min (bands at 71 k-points) to 21 min (bands at 320 k-points) on 16 vCPUs, summing to 66 min.", "BoltzTraP2, band interpolation and Boltzmann transport (14 atoms, 9 bands, 598 irreducible k-points): 7 s on 4 vCPUs (AMD EPYC).", "Together these used 18 vCPU-hours."]}}